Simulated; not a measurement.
{"step": "TaI2* + H* → TaI* + HI*", "face": "TaSi₂(10-12)", "about": "Part of a network of reactions for the thermal atomic layer deposition of TaSi2 on itself. The slab was cut from the crystal at rev-vdW-DF2's lattice (a = 4.800, c = 6.586 Å), and is 7.6 Å thick, with its lowest 52% of atoms held and Si outermost. In rev-vdW-DF2 it had the lowest surface energy of 24 endings of 6 low-index faces that aren't polar, each in its smallest cell, at chemical potentials midway between those of the film's equilibria with its two neighbouring solids. In rev-vdW-DF2's tests of this slab with Cl, CO and an adatom, a finer k-mesh than the energies' moved an energy of adsorption by up to 0.009 eV (0.6%), a wider cell (where the site was the same) by 0.01 eV (0.7%), and more held layers by 0.06 eV (3.8%), where the percentages are of those energies' mean size.", "method": "Plane-wave PAW DFT in our DFT code. rev-vdW-DF2 made the structures and vibrations, from starts that learned potentials proposed, and r²SCAN+rVV10, optB88-vdW and RPBE are single points on those structures. optB88-vdW is close kin to rev-vdW-DF2, so their agreement shows little, and RPBE has no dispersion, so it binds large fragments too weakly. A star marks what is adsorbed. Each fragment is alone in its cell on a clean face, where a film that grows is crowded and rough. Energies are electronic, with no zero-point energy unless they say so. The slab is Ta27Si60, with its lowest 45 atoms held, in a cell of 1.53 nm² by 25 Å, with a dipole correction. Its k-mesh is 2×2 shifted for structures and 3×3 shifted for energies, which are extrapolated from a Gaussian smearing of 0.2 eV. Each energy had a search for lower electronic states. rev-vdW-DF2's also tested for a magnet, and the other methods have spin only where it found one. Wavenumbers are with the slab held still, so by the reduced mass the stretch of a bond to one of its atoms is too low, by up to about half where that atom is much the lighter. Reactants and products are each at their lowest found, and apart, from runs that aren't among those timed here. Atoms count as bonded within 1.22 times the sum of their covalent radii plus 0.1 Å, and hollows of different stacking aren't told apart.", "search": "The learned potential PET-MAD began 36 scans and 80 guesses with the bonds half made, and refined the lowest, which it also tried at 24 other places. Another learned potential climbed from 32 copies of the lowest tops. DFT tried 4 of the lowest paths, and a lower one may exist. Moves between sites and conformers are taken to be faster than the step. One calculator jumped between all these structures, which is the likely cause of any warning on its trajectory's energy.", "known_errors": ["Against 15 barriers of small molecules on Ru, Rh, Ir and NiAl, derived from measurements (three are those of functionals that match molecular beams, one of them RPBE), the mean absolute error was 0.41 eV (46% of the mean size) in rev-vdW-DF2, 0.50 (55%) in r²SCAN+rVV10, 0.35 (39%) in optB88-vdW and 0.16 (18%) in RPBE. On average rev-vdW-DF2 put the 7 from the gas 0.56 eV (77%) too low, the 5 splittings on the surface 0.29 eV (31%) too low and the 3 recombinations 0.28 eV (22%) too high. In rev-vdW-DF2, 29 differences between them of over 0.2 eV (0.87 on average) were 58% off, and 86% had the right sign. So rev-vdW-DF2 missed our pass mark (0.2 eV and 25%, with differences under 50% off and 85% right in sign). RPBE met it. Trends between faces are barely tested. No measured case had a halogen, a precursor or a large ligand, or was on Mo or a silicide.", "In all 26 whole reactions that were checked against tabulated enthalpies (of metal halides, carbonyls and RuO₄), all four methods put the way from the gaseous precursor to the film too far uphill, by a mean 1.6 to 1.9 eV a molecule (47% to 57% of the mean size). Their spread doesn't show this error, and how it's shared among the steps is unknown.", "A random 162 steps were searched again on PET-MAD alone, about three times as hard and from another seed. In rev-vdW-DF2 its top was over 0.1 eV lower (about 14% of a typical barrier) in 24, and that much higher in 11. Only 10 of the lower ones were converged saddles that lead to the products, and those were at most 0.5 eV lower.", "As a test of the program alone, VASP made r²SCAN+rVV10 single points on the same structures for 1099 steps of smaller fragments without spin. Its barriers differed from our DFT code's by a mean 0.004 eV (0.6% of their mean size), and by at most 0.03."], "outcome": "The top is a saddle that was converged on DFT's forces, with a negative curvature along its mode. DFT relaxations from its two sides gave the structures before and after it. Those could stop at 0.05 eV/Å, so either may be a shelf and no true minimum.", "top_above_the_reactants_eV": {"rev-vdW-DF2": 1.66, "r²SCAN+rVV10": 1.74, "optB88-vdW": 1.57, "RPBE": 0.96, "range": "0.78 eV, 53% of their mean size (0.17 eV without RPBE)"}, "reaction_energy_eV": {"rev-vdW-DF2": 1.63, "r²SCAN+rVV10": 1.7, "optB88-vdW": 1.53, "RPBE": 0.83, "range": "0.87 eV, 61% of their mean size (0.17 eV without RPBE)", "signs": "agree"}, "rates": {"about": "By transition-state theory, at kT/h over the highest in free energy of the top and the two sides, with no tunnelling, diffusion or count of equivalent paths. Where two fragments meet, a constant is per site, and is to be multiplied by both coverages. The adsorbate's atoms vibrate harmonically on a rigid slab, with imaginary modes and those under 50 cm⁻¹ raised to that, which understates the entropy of what is loosely bound.", "°C": [200, 300, 400], "forward": {"rev-vdW-DF2_zero_point_change_to_the_top_eV": -0.07, "rev-vdW-DF2_prefactor_over_the_top_at_300_°C_per_s": "1.4e+13", "log10_rate_constant_per_s": {"rev-vdW-DF2": [-3.8, -0.8, 1.3], "r²SCAN+rVV10": [-4.6, -1.5, 0.7], "optB88-vdW": [-2.9, -0.1, 2.0], "RPBE": [3.6, 5.3, 6.5], "range": [8.2, 6.8, 5.8], "range_without_RPBE": [1.7, 1.4, 1.3]}}, "backward": {"rev-vdW-DF2_zero_point_change_to_the_top_eV": -0.02, "rev-vdW-DF2_prefactor_over_the_top_at_300_°C_per_s": "1.3e+12", "log10_rate_constant_per_s": {"rev-vdW-DF2": [11.9, 12.0, 12.0], "r²SCAN+rVV10": [11.9, 12.0, 12.0], "optB88-vdW": [11.8, 11.9, 11.9], "RPBE": [10.9, 11.1, 11.3], "range": [1.0, 0.9, 0.7], "range_without_RPBE": [0.1, 0.1, 0.1]}}}, "in_rev-vdW-DF2": {"apart": {"TaI2*": "Ta to 3 Si and 3 Ta; I to 2 Ta; I to 1 Ta", "H*": "H to 1 Si and 1 Ta", "TaI*": "Ta to 5 Si and 2 Ta", "HI*": "no bond to the slab"}, "along_the_path": {"before": {"eV_against_the_top_on_the_structures_mesh": -0.89, "parting_Ta1–I2_Å": 2.96, "forming_I2–H4_Å": 3.73, "bonded": "Ta to 5 Si and 2 Ta; I to 1 Si; H to 1 Si"}, "top": {"eV_against_the_top_on_the_structures_mesh": 0.0, "parting_Ta1–I2_Å": 4.82, "forming_I2–H4_Å": 1.76, "bonded": "Ta to 5 Si and 2 Ta"}, "after": {"eV_against_the_top_on_the_structures_mesh": 0.0, "parting_Ta1–I2_Å": 5.21, "forming_I2–H4_Å": 1.68, "bonded": "Ta to 5 Si and 2 Ta"}}, "at_the_top": {"bonds_to_the_slab_Å": {"Ta1–Si(s)": [2.54, 2.55, 2.63, 2.67, 2.72], "Ta1–Ta(s)": [3.12, 3.19]}, "own_bonds_Å": {"Ta1–I3": 2.65, "I2–H4": 1.76}, "bader_charge_e": 0.37, "bader_charges_e": {"Ta1": 0.95, "I2": -0.09, "I3": -0.43, "H4": -0.07}, "work_function_eV": {"clean": 4.94, "with_it": 5.08}, "d_band_centre_of_the_bonded_atoms_when_clean_eV": 0.62, "largest_move_of_a_slab_atom_Å": 0.4, "wavenumbers_cm-1": "32i 15 19 26 41 96 103 144 212 371 452 1040", "structure_Å": "Ta1 0.00 0.00 0.87; I2 -1.03 -4.29 2.81; I3 0.40 -0.36 3.47; H4 -1.49 -5.03 1.27; Si(s) -0.23 0.07 -1.67; Ta(s) 0.54 2.60 -0.77; Ta(s) -2.62 -0.87 -0.73; Si(s) 1.62 -1.46 -0.67; Si(s) 2.32 0.86 -0.02; Si(s) -0.72 -2.49 0.04; Si(s) -1.87 1.53 0.09"}}, "doubts": ["Some of these results are doubtful; see the notes after them."], "notes_on_the_results": {"doubts": ["TaI2* moves an atom of the slab by 1.56 Å, so it doesn't simply lie on the face as that was cut."]}, "run_times": ["a search for a fragment's poses with the learned potential PET-MAD (90 atoms): 744 s on 16 vCPUs (AMD EPYC).", "a search for a step's saddles with the learned potential PET-MAD (91 atoms): 4,147 s on 16 vCPUs (AMD EPYC).", "rev-vdW-DF2 search for a saddle and its ends in our DFT code, with the learned potential PET-MAD choosing the steps, 2 runs (91 atoms): 598 to 1,384 s each on 16 vCPUs (AMD EPYC).", "rev-vdW-DF2 relaxation of a slab in our DFT code (87 atoms): 36 s on 16 vCPUs (AMD EPYC).", "rev-vdW-DF2 single point on a slab in our DFT code, with a search for lower electronic states, 3 runs (87 to 91 atoms): 24 to 472 s each on 16 vCPUs (AMD EPYC).", "r²SCAN+rVV10 single point on a slab in our DFT code, with a search for lower electronic states, 2 runs (87 to 91 atoms): 135 to 226 s each on 16 vCPUs (AMD EPYC).", "optB88-vdW single point on a slab in our DFT code, with a search for lower electronic states, 2 runs (87 to 91 atoms): 43 to 107 s each on 16 vCPUs (AMD EPYC).", "RPBE single point on a slab in our DFT code, with a search for lower electronic states, 2 runs (87 to 91 atoms): 48 to 86 s each on 16 vCPUs (AMD EPYC).", "searches for saddles and their ends with a learned potential, and not DFT (91 atoms): 23 s on one shared H100.", "rev-vdW-DF2 force constants of an adsorbate by finite differences in our DFT code (91 atoms): 989 s on 16 vCPUs (AMD EPYC)."]}